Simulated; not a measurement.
{"formula": "FeIr2Ge4", "space_group": "C2/m", "property": "Bader charges", "method": {"name": "r²SCAN, with Bader's analysis of the density", "program": "our DFT code", "known_error": "In our tests on over 100 crystals, our DFT code's and VASP's mean charges of an element differed by 0.01 e in the median, and by about 0.3 e at most, in perchlorates, where our DFT code's match a calculation with all the electrons."}, "notes": ["Sites are numbered by element in the order of the structure's list, and are given only where an element's atoms differ by 0.05 e or more.", "A Bader charge is not an oxidation state: in a salt it's usually smaller, and in an alloy it also counts how the atoms share the space.", "Our own script averages the atoms' charges, and gives any maximum of the density on a bond between two like atoms of a non-metal or metalloid to those atoms.", "Electrons between the atoms, as in an electride, count as an atom's unless the density has a maximum there.", "The values leave out spin–orbit coupling.", "The remaining notes are on the crystal's structure and ground state.", "r²SCAN puts the magnetic metals Cr, Fe and Co too low in energy beside many of their compounds, so one that has been made can seem unstable, most of all where that element is among its competing phases.", "r²SCAN can give a metal moments that are too large, or that the real one lacks, and can choose the wrong order."], "caution": "The crystal's structure or ground state is in some doubt; see the notes after the results.", "structure": {"cell": {"a": 11.752, "b": 3.648, "c": 6.171, "beta": 116.18}, "sites": [["Fe", "2a", 0, 0, 0], ["Ir", "4i", 0.2482, 0, 0.2989], ["Ge", "4i", 0.1569, 0, 0.8386], ["Ge", "4i", 0.4089, 0, 0.7098]], "relaxed_in": "r²SCAN", "starting_structure": "a calculated one from the Alexandria database"}, "values": {"mean_charges_e": {"Fe": 0.28, "Ir": -0.81, "Ge": 0.34}, "charges_of_unlike_sites_e": {"Ge1": 0.42, "Ge2": 0.25}, "mean_basin_volumes_Å3": {"Fe": 11.7, "Ir": 19.9, "Ge": 16.8}}, "ground_state": {"method": "r²SCAN", "program": "our DFT code", "energy_above_hull_meV_per_atom": 110, "magnetic_order": "antiferromagnetic"}, "notes_on_the_results": {"notes": ["The remaining notes are on the crystal's structure and ground state.", "The crystal's relaxation moved far from the starting structure."]}, "run_times": {"this_property": ["Our DFT code, r²SCAN single point with Bader charges (14 atoms, 392 k-points, spin-polarised): 66 s on 16 vCPUs (AMD EPYC)."]}}